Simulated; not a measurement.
{"formula": "CsPtUSe3", "space_group": "Cmcm", "property": "electric field gradients and quadrupole couplings", "method": {"name": "r²SCAN+rVV10", "program": "dft", "known_error": "In our tests on 74 crystals, none a known magnet or with a U, 83 quadrupole couplings lay typically 10% from the measured ones, but small ones can be far off, and in four salts with nearly degenerate d orbitals Fe's Mössbauer splittings were mostly 1.6 to 3 times too large."}, "notes": ["The gradients are for atoms at rest. Vzz is the tensor's principal value of largest size. A coupling is the size of eQVzz/h, for the isotope's tabulated quadrupole moment Q (Stone, IAEA, INDC(NDS)-0833, 2021). A site's number counts its element's sites in the structure's order.", "Spin–orbit coupling is left out, which can move the gradients at and beside Pt and U. In our tests it moved some heavy elements' by next to nothing, and Bi's in Bi₂Se₃ by over half.", "The gradients are those of the magnetic state, whose order, uneven filling of the orbitals or slight distortion can give a site a gradient or an asymmetry that the structure's symmetry forbids. Where it makes a site's atoms differ, the largest is given. An NQR line leaves out the hyperfine field of that order, which would split it.", "The remaining notes are on the crystal's structure and ground state.", "A partly filled 5f shell has several states in r²SCAN, and a calculation can end in one that is up to 0.1 eV per atom above the lowest, with another gap and another ranking of the magnetic orders.", "The ground state's moments on uranium are the spins alone, without the orbital moments that spin–orbit coupling brings. The real moments on uranium, and their order, may be quite different, or they may vanish.", "r²SCAN puts the filled 5f levels of uranium too high and the empty ones too low, which can close a gap.", "r²SCAN+rVV10 can give a metal moments that are too large, or that the real one lacks, and can choose the wrong order."], "caution": "Some of these results are doubtful; see the notes after them.", "structure": {"cell": {"a": 3.985, "b": 16.103, "c": 10.542}, "sites": [["Cs", "4c", 0, 0.2542, 0.25], ["Pt", "4c", 0, 0.5322, 0.25], ["U", "4a", 0, 0, 0], ["Se", "4c", 0, 0.9391, 0.25], ["Se", "8f", 0, 0.378, 0.5511]], "relaxed_in": "r²SCAN+rVV10", "starting_structure": "a calculated one from the Alexandria database"}, "values": {"sites": {"Cs": {"Vzz_1e21_V_per_m2": 7.26, "asymmetry": 0.34, "Vzz_axis": "along a (towards a neighbouring Cs)", "isotope": "133Cs", "quadrupole_coupling_size_MHz": 0.602, "highest_NQR_line_MHz": 0.128}, "Pt": {"Vzz_1e21_V_per_m2": null}, "U": {"Vzz_1e21_V_per_m2": null}, "Se1": {"Vzz_1e21_V_per_m2": 22.9, "asymmetry": 0.91}, "Se2": {"Vzz_1e21_V_per_m2": 18.0, "asymmetry": 0.09}}}, "ground_state": {"method": "r²SCAN+rVV10", "program": "dft", "energy_above_hull_meV_per_atom": 28, "magnetic_order": "antiferromagnetic", "kind_of_order_is_decided_in_this_method": false}, "notes_on_the_results": {"notes": ["In 10²¹ V/m², Vzz comes out as −14.1 (asymmetry 0.37) at Pt. That isn't given as a value, since it's what is left of large parts that cancel, on which our codes have disagreed.", "In 10²¹ V/m², Vzz comes out as +2.45 (asymmetry 0.77) at U. That isn't given as a value, since the f shell may be partly filled, and this calculation can't be relied on for which of its orbitals are filled.", "At Se1 and Se2, a coarser mesh of k-points may change the gradient by up to a quarter, or by 0.04 × 10²¹ V/m² where it is small.", "Where the asymmetry is near 1, Vzz's sign and axis say little.", "The remaining notes are on the crystal's structure and ground state.", "The magnetic order is undecided, since the lowest states are too close to rank with confidence."]}, "run_times": {"this_property": ["r²SCAN+rVV10 single point with electric field gradients, 2 runs (24 atoms, spin-polarised): 3.1 min (288 k-points) and 4.5 min (144 k-points) on 16 vCPUs."]}}